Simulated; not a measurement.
{"formula": "Mg3ZrAg4", "space_group": "P4/mmm", "property": "electric field gradients and quadrupole couplings", "method": {"name": "r²SCAN", "program": "dft", "known_error": "In our tests on 74 crystals, none a known magnet or with a U, 83 quadrupole couplings lay typically 10% from the measured ones, but small ones can be far off, and in four salts with nearly degenerate d orbitals Fe's Mössbauer splittings were mostly 1.6 to 3 times too large."}, "notes": ["The gradients are for atoms at rest. Vzz is the tensor's principal value of largest size. A coupling is the size of eQVzz/h, for the isotope's tabulated quadrupole moment Q (Stone, IAEA, INDC(NDS)-0833, 2021). A site's number counts its element's sites in the structure's order.", "The gradients are those of the magnetic state, whose order, uneven filling of the orbitals or slight distortion can give a site a gradient or an asymmetry that the structure's symmetry forbids. Where it makes a site's atoms differ, the largest is given. An NQR line leaves out the hyperfine field of that order, which would split it.", "The remaining notes are on the crystal's structure and ground state.", "r²SCAN can give a metal moments that are too large, or that the real one lacks, and can choose the wrong order."], "caution": "Some of these results are doubtful; see the notes after them.", "values": {"sites": {"Mg1": {"Vzz_1e21_V_per_m2": 0.15, "asymmetry": 0.0, "Vzz_axis": "along c", "isotope": "25Mg", "quadrupole_coupling_size_MHz": 0.737, "highest_NQR_line_MHz": 0.221}, "Mg2": {"Vzz_1e21_V_per_m2": -0.07, "asymmetry": 0.0, "Vzz_axis": "along c", "isotope": "25Mg", "quadrupole_coupling_size_MHz": 0.358, "highest_NQR_line_MHz": 0.107}, "Zr": {"Vzz_1e21_V_per_m2": 2.21, "asymmetry": 0.0, "isotope": "91Zr", "quadrupole_coupling_size_MHz": 9.4, "highest_NQR_line_MHz": 2.82}, "Ag1": {"Vzz_1e21_V_per_m2": 0.19, "asymmetry": 0.0}, "Ag2": {"Vzz_1e21_V_per_m2": -1.12, "asymmetry": 0.0}}}, "structure": {"cell": {"a": 3.241, "c": 14.111}, "sites": [["Mg", "1a", 0, 0, 0], ["Mg", "2g", 0, 0, 0.2425], ["Zr", "1b", 0, 0, 0.5], ["Ag", "2h", 0.5, 0.5, 0.1199], ["Ag", "2h", 0.5, 0.5, 0.3619]], "relaxed_in": "r²SCAN", "starting_structure": "a calculated one from the Alexandria database"}, "ground_state": {"method": "r²SCAN", "program": "dft", "energy_above_hull_meV_per_atom": 29, "magnetic_order": "ferromagnetic", "kind_of_order_is_decided_in_this_method": false}, "notes_on_the_results": {"notes": ["At Mg2, a coarser mesh of k-points changes the gradient by 7%.", "At Zr, Ag1 and Ag2, a coarser mesh of k-points may change the gradient by up to a quarter, or by 0.04 × 10²¹ V/m² where it is small.", "The remaining notes are on the crystal's structure and ground state.", "The magnetic order is undecided, since the lowest states are too close to rank with confidence."]}, "run_times": {"this_property": ["r²SCAN single point with electric field gradients, 2 runs (8 atoms, spin-polarised): 35 s (1,176 k-points) and 54 s (2,592 k-points) on 16 vCPUs (AMD EPYC)."]}}